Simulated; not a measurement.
{"formula": "Ti6Fe5Pt", "space_group": "Cmmm", "property": "plasma frequency and Fermi velocity", "method": {"name": "r²SCAN", "program": "The DFT code and BoltzTraP2 26.3.1", "known_error": "In our tests on 28 metals, its plasma frequencies missed the measured ones by 13% in the median and were mostly too high, most of all in the magnets Fe and FeSn, at 1.7 and 2.6 times the measured."}, "notes": ["BoltzTraP2 interpolated the bands from 516 irreducible k-points. The sums over the Fermi surface are at 300 K, without spin–orbit coupling. The plasma frequency is Drude's, unscreened. All electrons are taken to have one mean free path λ, which isn't calculated. Correlations that make electrons heavier are left out.", "These are the figures of the magnetic order that is given, and can change much with that order.", "The remaining notes are on the crystal's structure and ground state.", "r²SCAN puts the magnetic metals Cr, Fe and Co too low in energy beside many of their compounds, so one that has been made can seem unstable, most of all where that element is among its competing phases.", "r²SCAN can give a metal moments that are too large, or that the real one lacks, and can choose the wrong order."], "structure": {"cell": {"a": 4.281, "b": 12.81, "c": 6.055}, "sites": [["Ti", "4k", 0, 0, 0.2382], ["Ti", "8n", 0, 0.3287, 0.246], ["Fe", "2b", 0.5, 0, 0], ["Fe", "4i", 0, 0.1659, 0], ["Fe", "4j", 0, 0.1657, 0.5], ["Pt", "2c", 0.5, 0, 0.5]], "relaxed_in": "r²SCAN", "starting_structure": "a calculated one from the Alexandria database"}, "values": {"plasma_frequency_eV": 4.37, "rms_fermi_velocity_1e5_m_per_s": 3.95, "resistivity_times_mean_free_path_1e-16_ohm_m2": 12.0, "lowest_plasma_frequency_eV": 4.27, "highest_plasma_frequency_eV": 4.48, "resistivity_times_mean_free_path_along_best_axis_1e-16_ohm_m2": 11.4, "resistivity_times_mean_free_path_along_worst_axis_1e-16_ohm_m2": 12.4, "spin_polarisation_of_current_percent": 70}, "ground_state": {"method": "r²SCAN", "program": "dft", "energy_above_hull_meV_per_atom": 17, "magnetic_order": "ferrimagnetic"}, "notes_on_the_results": {"notes": ["The plasma frequency is 4.48 eV along c, 4.35 along a and 4.27 along b, with a root mean square of 4.37.", "The resistivity times λ is 11.4 × 10⁻¹⁶ Ω m² along c, 12.4 along a and 12.4 along b, with a harmonic mean of 12.0.", "The mean plasma frequency is 4.03 eV for the majority spin and 1.68 eV for the minority spin, which add in squares. In these sums the two spins have 0.29 and 0.36 states per eV and atom, with root-mean-square velocities of 5.43 and 2.06 × 10⁵ m/s. With one relaxation time, the current's spin polarisation is 70%, in favour of the majority spin."]}, "run_times": {"this_property": ["r²SCAN single point with band energies, 6 runs (12 atoms, 540 k-points, spin-polarised): from 23 s (bands at 88 k-points) to 42 s (bands at 320 k-points) on 16 vCPUs, summing to 3.3 min.", "BoltzTraP2, band interpolation and Boltzmann transport, 3 runs (12 atoms, 18 bands): from 8 s (88 irreducible k-points) to 8 s (516 irreducible k-points) on 4 vCPUs (AMD EPYC), summing to 24 s.", "Together these used 54 vCPU-minutes."]}}